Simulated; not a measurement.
{"formula": "Na2U2SiO8F2", "space_group": "I4_1/amd", "property": "refractive index and optical absorption", "method": {"name": "r²SCAN with spin–orbit coupling, by independent particles, with the shift that would give HSE06's gap without the coupling, and without excitons, local fields or phonons", "program": "dft", "known_error": "In our tests it missed 15 measured gaps of compounds of Tl, Pb or Bi by 0.4 eV on average, mostly too low, and eight refractive indices were 4% too high."}, "notes": ["Each transition is smeared by 0.1 eV, which limits how well an onset is placed.", "The onsets share the error of HSE06's gap.", "The remaining notes are on the crystal's structure and ground state.", "Where empty 5f levels set the gap, that in r²SCAN can be far narrower than a hybrid functional's, and we haven't tested it against measurement.", "With spin–orbit coupling a gap in r²SCAN is usually too narrow, so it needn't be nearer the real one than the gap without."], "caution": "Some of these results are doubtful; see the notes after them.", "structure": {"origin_choice": 2, "cell": {"a": 6.96, "c": 18.433}, "sites": [["Na", "8c", 0, 0, 0], ["U", "8e", 0, 0.25, 0.2014], ["Si", "4b", 0, 0.25, 0.375], ["O", "16h", 0, 0.0108, 0.7971], ["O", "16h", 0, 0.0732, 0.4324], ["F", "8e", 0, 0.25, 0.0815]], "relaxed_in": "r²SCAN", "starting_structure": "a measured one from the Crystallography Open Database"}, "values": {"refractive_index_at_long_wavelengths": 1.73, "electronic_permittivity": 2.99, "refractive_index_at_589_nm": 1.76, "refractive_index_at_589_nm_by_polarisation": {"across c": 1.8, "along c": 1.68}, "birefringence_at_long_wavelengths": 0.107, "birefringence_at_589_nm": 0.113, "abbe_number": 30, "onset_of_direct_absorption_at_1_per_μm_eV": 3.86, "onset_above_band_gap_eV": 0.04, "onset_of_direct_absorption_at_10_per_μm_eV": 4.5, "direct_absorption_at_589_nm_per_μm": 0, "efficiency_of_an_ideal_solar_cell_0.5_μm_thick_by_direct_absorption_percent": 0.2}, "ground_state": {"method": "r²SCAN", "program": "dft", "energy_above_hull_meV_per_atom": 0, "magnetic_order": "none"}, "notes_on_the_results": {"notes": ["Every transition is moved up by 1.71 eV, which without the coupling would make the least direct gap 4.23 eV, as in HSE06. The coupling narrows r²SCAN's least direct gap by 0.40 eV, to 2.12 eV, which the shift makes 3.83 eV. It narrows r²SCAN's band gap by 0.40 eV, and the same change turns the 4.23 eV in HSE06 into 3.83 eV.", "Some polarisation reaches 1 per μm at 3.85 eV, and at 3.95 eV all of them do, a spread of 0.11 eV. By axis, it is first reached at 3.85 eV across c and 3.95 eV along c.", "Up to 11 eV, the mean ε₂, smoothed, has peaks of 1.1 at 5.4 eV, 1.2 at 6.3 eV, 1.9 at 8.6 eV and 1.6 at 9.8 eV.", "Without the coupling, by the same functional and shift, absorption would reach 1 per μm at 4.25 eV, which is 0.02 eV above its band gap of 4.23 eV; the index at 589 nm would be 1.77; the Abbe number would be 30.4; a film's efficiency would be 0.0%.", "With an empty 5f shell, the real absorption can begin far under HSE06's gap. UO₃'s begins about 1 eV under it (Wei et al., Chem. Sci. 16, 6744, 2025), and uranyl salts absorb from 2.5 eV (Skrodzki et al., Sci. Rep. 8, 11629, 2018), though our HSE06 gives UO₂F₂ a gap of 5.0 eV. r²SCAN misplaces the f levels of uranium, so the transitions from or to them are unreliable.", "A uranyl group also absorbs light from about 2.5 eV (Skrodzki et al., 2018, Sci. Rep. 8, 11629), by an excitation within the group, which a band gap leaves out."]}, "run_times": {"this_property": ["r²SCAN single point (30 atoms, 32 k-points): 31 s on 4 vCPUs (AMD EPYC).", "HSE06 single point with band energies (30 atoms, 32 k-points, bands at 3 k-points): 4.0 min on 16 vCPUs (AMD EPYC).", "r²SCAN+SOC single point with band energies (30 atoms, 32 k-points, with a search for the band edges over many further k-points): 8.3 min on 16 vCPUs (AMD EPYC).", "r²SCAN+SOC single point with independent-particle optics (30 atoms, 32 k-points, 2,048-point k-mesh for the optics, 284 empty bands): 87 min on 32 vCPUs (AMD EPYC).", "r²SCAN single point with independent-particle optics (30 atoms, 32 k-points, 2,048-point k-mesh for the optics, 142 empty bands): 5.3 min on 16 vCPUs (AMD EPYC).", "r²SCAN single point with independent-particle optics (30 atoms, 36 k-points, 142 empty bands): 8.4 min on 4 vCPUs (AMD EPYC).", "Together these used 52 vCPU-hours."]}}